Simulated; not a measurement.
{"formula": "CaLaSn", "space_group": "P4/nmm", "property": "Mössbauer parameters", "of": {"nucleus": "119Sn"}, "method": {"name": "r²SCAN", "program": "dft", "known_error": "In our tests its isomer shifts missed 27 measured ones by 0.12 mm/s on average, and its splittings were typically a quarter off, and too large for tin(II)."}, "notes": ["The parameters are for atoms at rest. Velocities are for the γ ray of 23.87 keV. The splitting has the sign of eQVzz, for the excited level's tabulated quadrupole moment Q of −132 mb (Stone, IAEA, INDC(NDS)-0833, 2021).", "The hyperfine field rests on the calculated magnetic order, leaves out its orbital and dipolar parts, and isn't given as a value. At Sb in Pd₂MnSb it was 15% too large (Phys. Rev. C 13, OSTI 7362589).", "The isomer shift is against CaSnO₃ or SnO₂, from the density at the nucleus by a straight line that is fitted to the measured shifts of 27 sites. How well it ranks similar crystals hasn't been tested.", "Spin–orbit coupling is left out, which can move the gradients at and beside Sn. In our tests it moved some heavy elements' by next to nothing, and Bi's in Bi₂Se₃ by over half.", "The gradients are those of the magnetic state, whose order, uneven filling of the orbitals or slight distortion can give a site a gradient or an asymmetry that the structure's symmetry forbids.", "The remaining notes are on the crystal's structure and ground state.", "r²SCAN can give a metal moments that are too large, or that the real one lacks, and can choose the wrong order."], "structure": {"origin_choice": 2, "cell": {"a": 4.768, "c": 8.785}, "sites": [["Ca", "2a", 0.75, 0.25, 0], ["La", "2c", 0.25, 0.25, 0.361], ["Sn", "2c", 0.25, 0.25, 0.7401]], "relaxed_in": "r²SCAN", "starting_structure": "a calculated one from the Alexandria database"}, "values": {"sites": {"Sn": {"isomer_shift_mm_per_s": 1.83, "quadrupole_splitting_mm_per_s": -0.19, "Vzz_1e21_V_per_m2": 2.29, "asymmetry": 0, "Vzz_axis": "along c (towards a neighbouring La)", "contact_hyperfine_field_T": null}}}, "ground_state": {"method": "r²SCAN", "program": "dft", "energy_above_hull_meV_per_atom": 20, "magnetic_order": "ferromagnetic"}, "notes_on_the_results": {"notes": ["At Sn the calculation gives a contact hyperfine field of +2.1 T, counted as positive along the crystal's net spin moment.", "By Löwdin's projections, Sn's valence shell holds 1.42 s and 3.40 p electrons, of which the p orbital along the axis of Vzz holds 1.14 electrons, and the two across it 1.13 each on average. These counts move charge from anions to cations, so they compare only between sites with like neighbours, and to about 0.03 electron. In our tests an imbalance of under 0.2 electron followed the gradient poorly. In a few test crystals an s electron was worth about +3.6 mm/s of shift, and a p electron −0.4.", "The remaining notes are on the crystal's structure and ground state.", "The crystal lies 20 meV per atom above another structure of this formula, one built by analogy with a form of PrMgSn, in space group I4/mmm."]}, "run_times": {"this_property": ["r²SCAN single point with electric field gradients, 2 runs (6 atoms, spin-polarised): 26 s (1,944 k-points) and 26 s (968 k-points) on 16 vCPUs.", "r²SCAN single point (6 atoms, 432 k-points, spin-polarised): 81 s on 4 vCPUs (Intel Xeon).", "Together these used 19 vCPU-minutes."]}}